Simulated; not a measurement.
{"formula": "Sr2Si5N8", "space_group": "Pmn2_1", "property": "an insulator's quasiparticle gap, as photoemission measures it", "method": {"name": "G₀W₀, starting from the crystal as relaxed in r²SCAN", "program": "dft", "settings": {"start": "r²SCAN"}, "as_run": ["G₀W₀ from r²SCAN, by the DFT code, on the structure that r²SCAN relaxed in the DFT code, with the screening's full dependence on frequency and without spin–orbit coupling or phonons."], "by_quantity": ["band gap, least direct gap: G₀W₀ from r²SCAN"], "in_general": "One step of many-body perturbation theory corrects a starting functional's band edges for screened exchange and correlation. Excitons, phonons and spin–orbit coupling, which usually lower absorption edges, are left out. Started from r²SCAN it averaged 0.1 eV above 24 simple solids' measured gaps, and started from HSE06 0.3, scattering by 0.2. From r²SCAN, shallow filled d levels left gaps too narrow, by 1.4 eV in CuCl and 0.5 in ZnO, probably partly because our basis is incomplete. The DFT code calculates the quasiparticle levels. Our own scripts extrapolate them in plane waves and k-points, interpolate the corrections onto the crystal's denser bands, and for heavy atoms may estimate spin–orbit coupling from its effect in r²SCAN.", "caveats": ["Those differ slightly, which adds to the error of any difference between the runs, and can by itself fail a check."]}, "notes": ["G₀W₀ from r²SCAN, by the DFT code, on the structure that r²SCAN relaxed in the DFT code, with the screening's full dependence on frequency and without spin–orbit coupling or phonons."], "caution": "Some of these results are doubtful; see the notes after them.", "values": {"band_gap_by_G₀W₀_from_r²SCAN_in_eV": 5.07, "least_direct_gap_by_G₀W₀_from_r²SCAN_in_eV": 5.1, "excess_of_the_least_direct_gap_over_the_band_gap_by_G₀W₀_from_r²SCAN_in_eV": 0.03}, "structure": {"cell": {"a": 5.707, "b": 6.834, "c": 9.331}, "sites": [["Sr", "2a", 0, 0.117, 0], ["Sr", "2a", 0, 0.1285, 0.3682], ["Si", "2a", 0, 0.5801, 0.9071], ["Si", "2a", 0, 0.5982, 0.4663], ["Si", "2a", 0, 0.9453, 0.6907], ["Si", "4b", 0.2482, 0.6672, 0.1854], ["N", "2a", 0, 0.414, 0.5951], ["N", "2a", 0, 0.5746, 0.0965], ["N", "2a", 0, 0.8093, 0.8462], ["N", "2a", 0, 0.8255, 0.5299], ["N", "4b", 0.2473, 0.0872, 0.6964], ["N", "4b", 0.2494, 0.5559, 0.3573]], "relaxed_in": "r²SCAN", "starting_structure": "a calculated one from the Materials Project"}, "notes_on_the_results": {"notes": ["Band gap by G₀W₀: 5.07 eV, indirect, from a point near k = (0, 0.2, 0) to Γ. At their nearest, the two edges' k-points lie 0.18 Å⁻¹ apart. The least direct gap is 5.10 eV, at Γ. In r²SCAN the conduction-band bottom lies elsewhere, at the zone-boundary point k = (0, 0.5, 0). G₀W₀ puts the band there 0.15 eV above its own bottom. Here k is in the reciprocal axes of the conventional cell.", "In r²SCAN, G₀W₀'s two edge states lie 3.74 eV apart. With bare exact exchange in place of r²SCAN's exchange and correlation they would lie 11.6 eV apart, so screening takes back 6.5 eV. The quasiparticles' weights Z are 0.79 at the top and 0.84 at the bottom.", "Convergence: 16 k-points, with the screening and the empty bands cut off at 100 eV, give an unconverged 4.60 eV. Extrapolating the mesh, from 8 and 16 points, changes that by 0.00 eV. Extrapolating the basis, by runs with harder PAW files and cutoffs of up to 260 eV on a coarser mesh, and by a remainder that is fitted to higher cutoffs in small cells, changes it by +0.47 eV. An edge lies between the mesh's points, where the correction is interpolated. The numerical error is about ±0.08 eV, mostly from the basis.", "Spin–orbit coupling changes r²SCAN's gap by under 0.02 eV."], "on_the_method": {"caveats": ["An edge lies between the mesh's points, where the correction is interpolated. The numerical error is about ±0.08 eV, mostly from the basis."], "uncertainty_of_the_calculation": {"band gap": "0.08 eV"}}}, "run_times": {"this_calculation": ["G₀W₀@r²SCAN quasiparticle energies with their ground state, 2 runs (30 atoms, 906 bands, 100 eV screening cutoff): 10 s (2 k-points) and 59 s (8 k-points) on 4 vCPUs (AMD EPYC).", "G₀W₀@r²SCAN quasiparticle energies with their ground state (30 atoms, 16 k-points, 906 bands, 100 eV screening cutoff): 1.9 min on 16 vCPUs (AMD EPYC).", "G₀W₀@r²SCAN quasiparticle energies with their ground state (30 atoms, 2 k-points, 969 bands, 105 eV screening cutoff): 1.8 min on 4 vCPUs (AMD EPYC).", "G₀W₀@r²SCAN quasiparticle energies with their ground state, 2 runs (30 atoms, 2 k-points): 2.8 min (1,832 bands, 165 eV screening cutoff) and 10 min (3,545 bands, 260 eV screening cutoff) on 16 vCPUs (AMD EPYC).", "r²SCAN single point with band energies, 2 runs (30 atoms, 36 k-points): 14 s (bands at 2 k-points) and 31 s (bands at 1 k-point) on 4 vCPUs (AMD EPYC).", "r²SCAN+SOC single point with band energies (30 atoms, 36 k-points, with a search for the band edges over many further k-points): 94 s on 16 vCPUs (AMD EPYC).", "Together these used 4.7 vCPU-hours."]}}